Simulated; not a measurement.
{"formula": "KFeF4", "space_group": "Cmcm", "property": "effective masses", "method": {"name": "r²SCAN+U without spin–orbit coupling or phonons, as the bare bands' conductivity masses, averaged over each edge's carriers at 300 K", "program": "The DFT code and BoltzTraP2 26.3.1"}, "notes": ["A carrier's mass is the harmonic mean over directions.", "The distance to the next band is the least at one k-point, among the states within 0.1 eV of the edge.", "The masses are averaged over magnetic domains.", "The moments are held in their order, which a real crystal may have lost at 300 K. Another order, even of nearly the same energy, can halve or double a heavy mass.", "Values are capped at 50 mₑ. A heavier mass is only rough, and the interpolation's noise can make it far too light.", "These masses can depend strongly on the U, and with the same U two codes differed by a quarter in one of our tests. Real carriers in such a crystal may hop as small polarons, which are left out.", "The remaining notes are on the crystal's structure and ground state.", "In our tests on five chlorides and bromides, the gap in r²SCAN with a U was up to 1.5 eV too narrow. We have tested no fluoride, whose gap may be several eV too narrow.", "r²SCAN+U can choose the wrong magnetic order, or give one to a crystal that really has none."], "caution": "Some of these results are doubtful; see the notes after them.", "values": {"electron_mass_mₑ": "over 50", "electron_masses_by_direction_mₑ": {"along c": 42, "along a": 46, "along b": "over 50"}, "electron_density_of_states_mass_mₑ": 33, "effective_density_of_conduction_states_at_300_K_per_cm3": 4.8e+21, "distance_to_the_next_conduction_band_of_its_spin_eV": 0.0, "hole_mass_mₑ": 4.7, "hole_masses_by_direction_mₑ": {"along a": 2.8, "along b": 5.6, "along c": 9.7}, "hole_density_of_states_mass_mₑ": 6.7, "effective_density_of_valence_states_at_300_K_per_cm3": 4.4e+20, "distance_to_the_next_valence_band_of_its_spin_eV": 0.0}, "structure": {"cell": {"a": 3.942, "b": 12.135, "c": 7.661}, "sites": [["K", "4c", 0, 0.2712, 0.25], ["Fe", "4a", 0, 0, 0], ["F", "4b", 0, 0.5, 0], ["F", "4c", 0, 0.0379, 0.25], ["F", "8f", 0, 0.1518, 0.5508]], "relaxed_in": "r²SCAN+U (U = 2.5 eV on Fe)", "starting_structure": "a calculated one from the Materials Project"}, "ground_state": {"method": "r²SCAN+U", "program": "dft", "energy_above_hull_meV_per_atom": 0, "magnetic_order": "antiferromagnetic"}, "notes_on_the_results": {"notes": ["Electrons: 42.5 mₑ along c, 45.6 along a and over 7700 along b, with a harmonic mean of 66. Their density-of-states mass, with all bands and valleys, is 33.3 mₑ. At the edge's own wavevector, the next band of its spin lies 0.08 eV higher. Among the states within 0.1 eV of the edge, that vertical distance falls to zero.", "Two bands of one spin meet at the valence top.", "The magnetic cell is twice as large as the crystal's primitive cell. That folds the bands, so the next band can be the same one, brought from another wavevector."], "on_the_method": {"known_error": "We have no test on magnets or on bands as narrow as its electrons' and holes', whose masses depend strongly on the functional and the U, and whose real carriers often hop as small polarons."}}, "run_times": {"this_property": ["r²SCAN+U single point with band energies, 6 runs (24 atoms, 120 k-points, spin-polarised): from 19 s (bands at 1 k-point) to 69 s (bands at 320 k-points) on 16 vCPUs (AMD EPYC), summing to 4.2 min.", "BoltzTraP2, band interpolation and Boltzmann transport (24 atoms, 16 bands, 308 irreducible k-points): 7 s on 4 vCPUs (Intel Xeon).", "Together these used 67 vCPU-minutes."]}}